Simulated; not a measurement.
{"formula": "Cu6AuSi", "space_group": "Amm2", "property": "relaxed structure and formation energy", "method": {"name": "r²SCAN", "program": "dft", "known_error": "On alloys and other crystals with few anions or none in our tests, it missed measured formation enthalpies by 0.05 eV per atom and volumes by 1.5% on average. Its competing phases and elements may have used any of our builds. Put on one zero, their energies agreed within 0.13 meV per atom in nine of ten, but about one magnetic run in fifty ended in another state."}, "notes": ["A learned potential took the relaxation's first steps, and DFT finished it. No distortion of lower symmetry was looked for, except any that an order of spins or orbitals brings, so the crystal may be unstable against one.", "The values with spin–orbit coupling rest on a further run, with no atom moved. All the others leave it out.", "The hull is built from a list of measured and predicted phases of these elements, in the same method. Most of those were relaxed by a learned potential and then loosely by DFT, which in a few left the potential's cell as it was.", "In our tests the cohesive energies of 22 transition metals missed by 0.4 eV per atom on average, and a compound carries its elements' errors in proportion.", "The states at the Fermi level are averaged over about 0.1 eV.", "A label such as Cu1 counts that element's sites, in the structure's order.", "The formation energy is relative to fcc Cu, fcc Au and diamond Si.", "Our list of phases has no other structure of this formula, so none was compared."], "values": {"formation_energy_eV_per_atom": -0.009, "energy_above_hull_meV_per_atom": 58, "cohesive_energy_eV_per_atom": 3.94, "band_gap_eV": 0.0, "states_at_fermi_level_per_eV_per_atom": 0.27, "unenhanced_sommerfeld_coefficient_mJ_per_K2_per_mol_of_atoms": 0.64, "density_g_per_cm3": 10.16, "volume_Å3_per_atom": 12.39, "magnetic_order": "none", "formation_energy_with_spin_orbit_eV_per_atom": -0.017, "band_gap_with_spin_orbit_eV": 0.0, "states_at_fermi_level_with_spin_orbit_per_eV_per_atom": 0.27, "dimensions_of_bonding": 3, "is_polar": true, "nearest_neighbours_Å": {"Cu–Si": 2.45, "Cu–Cu": 2.51, "Cu–Au": 2.59}, "neighbours": {"Cu1": "10 Cu (4 at 2.53, 2 at 2.55 and 4 at 2.60 Å) and 2 Si at 2.54 Å [cuboctahedron]", "Cu2": "10 Cu at 2.51 to 2.69 Å and 2 Au at 2.64 Å [cuboctahedron]", "Cu3": "8 Cu (2 at 2.58, 4 at 2.60 and 2 at 2.62 Å), 2 Au at 2.59 and 2.60 Å and 2 Si at 2.59 Å [cuboctahedron]", "Cu4": "2 Si at 2.45 and 2.75 Å, 8 Cu at 2.51 to 2.69 Å and 2 Au at 2.67 Å [cuboctahedron]", "Au": "10 Cu at 2.59 to 2.67 Å and 2 Si at 2.66 Å [cuboctahedron]", "Si": "10 Cu at 2.45 to 2.75 Å and 2 Au at 2.66 Å [cuboctahedron]"}, "shortest_distances_of_other_pairs_Å": {"Au–Au": 3.67, "Si–Si": 3.67}, "lowest_mixture_of_other_formulas": [{"formula": "Cu4Si", "space_group": "P2_13", "share_of_atoms": 0.625, "formation_energy_eV_per_atom": -0.081, "structure_is_from": "our own calculations"}, {"formula": "Cu3Au", "space_group": "Pm-3m", "share_of_atoms": 0.25, "formation_energy_eV_per_atom": -0.041, "structure_is_from": "the Materials Project"}, {"formula": "CuAu", "space_group": "P4/mmm", "share_of_atoms": 0.125, "formation_energy_eV_per_atom": -0.055, "structure_is_from": "the Materials Project"}], "energy_above_that_mixture_meV_per_atom": 58}, "structure": {"cell": {"a": 3.672, "b": 7.341, "c": 7.355}, "sites": [["Cu", "2a", 0, 0, 0], ["Cu", "2b", 0.5, 0, 0.2414], ["Cu", "4d", 0, 0.2506, 0.249], ["Cu", "4e", 0.5, 0.2368, 0.9953], ["Au", "2a", 0, 0, 0.4997], ["Si", "2b", 0.5, 0, 0.761]], "relaxed_in": "r²SCAN", "before_relaxation": {"source": "a calculated one from the Alexandria database", "space_group": "Amm2", "cell": {"a": 3.681, "b": 7.523, "c": 7.432}, "sites": [["Cu", "2a", 0, 0, 0], ["Cu", "2b", 0.5, 0, 0.2419], ["Cu", "4d", 0, 0.2491, 0.2491], ["Cu", "4e", 0.5, 0.2364, 0.9943], ["Au", "2a", 0, 0, 0.5025], ["Si", "2b", 0.5, 0, 0.7623]]}}, "notes_on_the_results": {"notes": ["No lower state came from starting with parallel spins."]}, "run_times": {"relaxation_and_ground_state": ["The learned potential PET-MAD, first guess at the structure, which DFT may not use (8 atoms): 13 s on 4 vCPUs (AMD EPYC).", "r²SCAN single point, 5 runs (8 atoms): from 5 s (300 k-points, light settings) to 13 s (900 k-points) on 4 vCPUs (AMD EPYC), summing to 45 s.", "r²SCAN relaxation (8 atoms, 350 k-points, 5 steps): 13 s on 16 vCPUs (Intel Xeon).", "r²SCAN single point with band energies (8 atoms, 448 k-points, bands at 347 k-points): 11 s on 16 vCPUs (AMD EPYC).", "r²SCAN single point with density of states (8 atoms, 216 k-points, 1,728-point k-mesh for the density of states): 14 s on 4 vCPUs (AMD EPYC).", "r²SCAN+SOC single point with density of states (8 atoms, 216 k-points, 1,728-point k-mesh for the density of states): 46 s on 16 vCPUs (Intel Xeon).", "Together these used 23 vCPU-minutes."]}}